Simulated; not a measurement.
{"molecule": "ReO3Me", "what": "How methyltrioxorhenium ionises, takes up an electron and breaks into ions, in the gas", "formula": "CH3O3Re", "ligands": {"Me": "methyl"}, "about": "Each species is calculated as one molecule in vacuum, in its lowest form found. Molecules are chosen to fill series, and some have never been made.", "series": ["The ions of ReO3X, in the gas", "The ions of ReOₙMe, in the gas", "Ions by the loss of O from ReO3X, in the gas", "Ions by the loss of O from ReOₙMe, in the gas", "Ions by the loss of X from ReO3X, in the gas", "Ions by the loss of Me from ReOₙMe, in the gas"], "method": {"program": "PySCF 2.15.1, with density fitting. Our own code converges most of its orbitals, by direct minimisation, moves the atoms, and does some of its sums in a faster order.", "structures": "Relaxed in ωB97X-D3(BJ) and def2-TZVP (def2-SVP on C and H past 12 atoms), with core potentials beyond Kr, and with diffuse s and p functions for an anion. Differences of its forces gave the harmonic vibrations. Hirshfeld's charges and spins rest on spherical, spin-restricted Hartree–Fock atoms in their ground configurations, with fractional fillings.", "search": "A neutral's shapes, conformers and spins were searched with the learned potential OrbMol-v2, and then with DFT. Each ion was relaxed in its likely spins, first in def2-SVP, from the neutral's structure, from forms that the potential proposed and, with up to 8 atoms, from stretched and bent ones. It's the lowest form that any start reached, even if its bonds changed. Other isomers weren't searched for, and may lie lower.", "energies": "Differences of single points on those structures, with all electrons and scalar relativity (X2C), in x2c-TZVPPall with diffuse s, p and d functions (on H, x2c-TZVPall with a diffuse s). Each electronic state is the lowest found in ωB97X-D3(BJ), and the other methods start from it. Open shells are unrestricted, and so is a singlet where that was found to lower it. The main method is ωB97M-V, whose VV10 term is added after convergence, and B2GP-PLYP is a double hybrid. Each species has the spin that is lowest in ωB97M-V, unless all three other functionals put another lower. PBE0, and r²SCAN more so, tend to spread a hole or an extra electron too widely, which makes such ions too stable. An anion counts only if it holds its electron, in ωB97M-V and at its own structure, since the energy of one that doesn't depends on the basis.", "CCSD(T)": "On BHandHLYP's determinant of the same state, in x2c-QZVPPall with diffuse s to f functions (on H, x2c-TZVPPall with diffuse s and p). The empty orbitals are cut to the natural ones with fillings over about 10⁻⁴, and MP2 adds the rest. The valence is correlated, with the outer core of groups 1 to 12 and the filled d shell of groups 13 and 14. It isn't extrapolated to a complete basis.", "shared_terms": "Every method's value includes the same spin–orbit shift, from two-component X2C with Boettger's screening, in a split-valence basis, with 30% exact and 70% non-collinear Slater exchange, whose spin part is scaled where a transition metal's spin would otherwise change. In tests that scaling itself lowered a state by up to 0.14 eV (2% of an ionisation energy), and which states had it isn't recorded. The shift can also miss much of a degenerate level's lowering, which matters most in small radicals of heavy metals. Adiabatic values and thresholds are for 0 K, with the same unscaled zero-point energies. Vertical ones have none. An affinity is positive where the anion lies below the neutral.", "neutrals_whose_search_was_refined_in_PBE0-D3(BJ)_in_dft": ["ReO3Me", "ReO2Me", "ReO3", "CH3"]}, "checks_against_measurements": ["On 24 measured vertical ionisation energies of transition metals' compounds (d⁰ and d¹⁰ halides and oxides, metallocenes and two carbonyls), ωB97M-V is off by a mean of 0.22 eV (2.3%), which passes the limit of 5% that was set beforehand, as do its trends. Its mean signed error is -0.7%, and its largest is 0.64 eV. Its differences between related molecules are 32% off, and 27 of the 30 that are clearly not zero have the right sign. The other methods' mean errors are PBE0-D3(BJ) 3.5% on 24, r²SCAN-D4 4.2% on 24, B2GP-PLYP-D3(BJ) 4.2% on 24, CCSD(T) 1.6% on 16.", "On 23 measured adiabatic ionisation energies of transition metals' compounds (small oxides, carbonyls, Cp compounds and three monofluorides), ωB97M-V is off by a mean of 0.22 eV (2.9%), which passes the limit of 5% that was set beforehand, as do its trends. It had no case like this one, so this counts as unchecked.", "On 36 measured adiabatic electron affinities of transition metals' compounds (mostly oxides and carbonyls, with only two halides), ωB97M-V is off by a mean of 0.20 eV (9.8%), which passes the limit of 12% that was set beforehand, as do its trends. It had no case like this one, so this counts as unchecked.", "On 14 measured vertical detachment energies (two thirds of them of metal halides' closed-shell anions), ωB97M-V is off by a mean of 0.13 eV (2.7%), but that is too few to judge. It gave no value for 1 more. Its mean signed error is -2.0%, and its largest is 0.22 eV. Its differences between related molecules are 17% off, and 5 of the 5 that are clearly not zero have the right sign. The other methods' mean errors are PBE0-D3(BJ) 11.1% on 14, r²SCAN-D4 15.0% on 14, B2GP-PLYP-D3(BJ) 5.4% on 14, CCSD(T) 1.2% on 14.", "On 16 measured thresholds of dissociative ionisation (of halomethanes, three hydrides and three carbonyls), ωB97M-V is off by a mean of 0.25 eV (2.1%), which passes the limit of 3% that was set beforehand, as do its trends. It had no case like this one, so this counts as unchecked.", "Vertical affinities and the other thresholds have no check of their own."], "check_of_the_search": "120 of these molecules, of up to 25 atoms, were drawn at random and calculated again from other starts, with twice the search. Of 63 main-group ones, 59 kept their ionisation energies and adiabatic affinity within 0.05 eV (about 0.5% of an ionisation energy), and in 1 a value changed by over 0.2 eV or only one search found the ion. Of 57 with a transition metal, 54 kept their ionisation energies and adiabatic affinity within 0.05 eV (about 0.5% of an ionisation energy), and in none a value changed by over 0.2 eV or only one search found the ion.", "check_in_a_second_code": "Psi4 1.11 repeated ωB97M-V's single points for 56 small molecules drawn at random, from its own first guess and with no search for the electronic state. Of 99 adiabatic ionisation energies and affinities, 88 agree within 0.02 eV (about 0.2% of an ionisation energy, or 1% of an affinity), and 9 differ by over 0.1 eV. In 8 of those Psi4's total energies are the higher, as they would be if it stopped in a higher state. The median difference is 0.3 meV. ", "doubts": ["Some of these results are doubtful; see the notes after them."], "ionisation": {"vertical_ionisation_energy": {"eV": {"ωB97M-V": 11.94, "PBE0-D3(BJ)": 11.73, "r²SCAN-D4": 11.55, "B2GP-PLYP-D3(BJ)": 12.26, "CCSD(T)": 11.96}, "agreement": "They agree on its sign, and span 0.71 eV (6% of ωB97M-V's).", "of_which_eV": {"spin–orbit": -0.01}}, "adiabatic_ionisation_energy": {"the_ion_is": "rearranged", "eV": {"ωB97M-V": 10.22, "PBE0-D3(BJ)": 10.26, "r²SCAN-D4": 10.37, "B2GP-PLYP-D3(BJ)": 10.38, "CCSD(T)": 10.32}, "agreement": "They agree on its sign, and span 0.16 eV (2% of ωB97M-V's).", "of_which_eV": {"zero-point": 0.05, "spin–orbit": 0.0}}, "the_ion's_relaxation_from_the_neutral's_structure_in_ωB97M-V_eV": -1.78, "the_orbital_that_is_emptied_in_ωB97M-V": {"percent_on": {"O 2p": 98}, "rms_radius_Å": 1.6, "without_that_electron_it_is_a": "doublet"}, "notes": ["ReO3Me⁺ has 1 new O–C contact at a bonding distance (1.46 Å).", "A spectrum is unlikely to show the adiabatic value, since that form is so unlike the neutral, and a barrier may lie between them.", "In the search's def2-SVP, the lowest form with the neutral's bonds is a doublet 1.5 eV higher, which may not be a minimum."]}, "attachment": {"vertical_electron_affinity": {"eV": {"ωB97M-V": 1.14, "PBE0-D3(BJ)": 1.01, "r²SCAN-D4": 0.81, "B2GP-PLYP-D3(BJ)": 0.64, "CCSD(T)": 0.79}, "agreement": "They agree on its sign, and span 0.50 eV (44% of ωB97M-V's).", "of_which_eV": {"spin–orbit": 0.15}}, "adiabatic_electron_affinity": {"eV": {"ωB97M-V": 1.46, "PBE0-D3(BJ)": 1.33, "r²SCAN-D4": 1.19, "B2GP-PLYP-D3(BJ)": 1.13, "CCSD(T)": 1.29}, "agreement": "They agree on its sign, and span 0.33 eV (23% of ωB97M-V's).", "of_which_eV": {"zero-point": 0.06, "spin–orbit": 0.01}}, "anion's_vertical_detachment_energy": {"eV": {"ωB97M-V": 2.0, "PBE0-D3(BJ)": 1.85, "r²SCAN-D4": 1.62, "B2GP-PLYP-D3(BJ)": 1.39, "CCSD(T)": 1.57}, "agreement": "They agree on its sign, and span 0.61 eV (31% of ωB97M-V's).", "of_which_eV": {"spin–orbit": 0.05}}, "the_ion's_relaxation_from_the_neutral's_structure_in_ωB97M-V_eV": -0.41, "the_extra_electron's_orbital_in_the_relaxed_anion_in_ωB97M-V": {"percent_on": {"Re 5d": 52, "O 2p": 40, "beyond the free atoms' filled and partly filled shells": 4}, "rms_radius_Å": 1.5, "without_that_electron_it_is_a": "singlet"}}, "breaking": {"a_threshold_is": "The least energy that an electron has to bring, for two parts at rest in their lowest forms. An ion can appear later than that, since no barrier or rate of breaking is calculated, and attachment happens only at the molecule's resonances, which aren't calculated either. A negative threshold means that the step gives out energy. To break a bond into neutrals or an ion pair, an electron usually has to excite the molecule first, which can take several eV more than the energy given. Only the breaks that are listed were calculated, and another, such as one within a ligand or the loss of H2 or HX, may need less.", "breaks": [{"parts": [{"species": "ReO2Me", "name": "methyldioxorhenium", "spins": {"ReO2Me": "singlet", "ReO2Me⁺": "doublet", "ReO2Me⁻": "doublet"}, "in_ωB97M-V_eV": {"adiabatic ionisation energy": 9.07, "adiabatic electron affinity": 2.17}}, {"species": "O", "name": "oxygen atom", "spins": {"O": "triplet", "O⁺": "quartet", "O⁻": "doublet"}, "in_ωB97M-V_eV": {"adiabatic ionisation energy": 13.79, "adiabatic electron affinity": 1.47}}], "thresholds": [{"bond dissociation energy at 0 K": "ReO3Me → ReO2Me + O", "eV": {"ωB97M-V": 6.35, "PBE0-D3(BJ)": 6.54, "r²SCAN-D4": 6.93, "B2GP-PLYP-D3(BJ)": 6.75, "CCSD(T)": 6.55}, "agreement": "They agree on its sign, and span 0.58 eV (9% of ωB97M-V's).", "of_which_eV": {"zero-point": -0.16, "spin–orbit": -0.08}}, {"dissociative ionisation": "e⁻ + ReO3Me → ReO2Me⁺ + O + 2 e⁻", "eV": {"ωB97M-V": 15.42, "PBE0-D3(BJ)": 15.38, "r²SCAN-D4": 15.63, "B2GP-PLYP-D3(BJ)": 15.51, "CCSD(T)": 15.49}, "agreement": "They agree on its sign, and span 0.25 eV (2% of ωB97M-V's).", "of_which_eV": {"zero-point": -0.13, "spin–orbit": -0.02}, "dissociation_energy_of_ReO3Me⁺_into_these_in_ωB97M-V_eV": 5.19}, {"dissociative ionisation": "e⁻ + ReO3Me → ReO2Me + O⁺ + 2 e⁻", "eV": {"ωB97M-V": 20.13, "PBE0-D3(BJ)": 20.37, "r²SCAN-D4": 20.62, "B2GP-PLYP-D3(BJ)": 20.4, "CCSD(T)": 20.06}, "agreement": "They agree on its sign, and span 0.56 eV (3% of ωB97M-V's).", "of_which_eV": {"zero-point": -0.16, "spin–orbit": -0.08}, "dissociation_energy_of_ReO3Me⁺_into_these_in_ωB97M-V_eV": 9.91}, {"dissociative attachment": "e⁻ + ReO3Me → ReO2Me⁻ + O", "eV": {"ωB97M-V": 4.18, "PBE0-D3(BJ)": 4.46, "r²SCAN-D4": 4.94, "B2GP-PLYP-D3(BJ)": 4.78, "CCSD(T)": 4.46}, "agreement": "They agree on its sign, and span 0.76 eV (18% of ωB97M-V's).", "of_which_eV": {"zero-point": -0.17, "spin–orbit": 0.01}, "dissociation_energy_of_ReO3Me⁻_into_these_in_ωB97M-V_eV": 5.64}, {"dissociative attachment": "e⁻ + ReO3Me → ReO2Me + O⁻", "eV": {"ωB97M-V": 4.88, "PBE0-D3(BJ)": 5.17, "r²SCAN-D4": 5.44, "B2GP-PLYP-D3(BJ)": 5.37, "CCSD(T)": 5.16}, "agreement": "They agree on its sign, and span 0.56 eV (11% of ωB97M-V's).", "of_which_eV": {"zero-point": -0.16, "spin–orbit": -0.08}, "dissociation_energy_of_ReO3Me⁻_into_these_in_ωB97M-V_eV": 6.34}, {"ion pair": "e⁻ + ReO3Me → ReO2Me⁺ + O⁻ + e⁻", "eV": {"ωB97M-V": 13.95, "PBE0-D3(BJ)": 14.01, "r²SCAN-D4": 14.14, "B2GP-PLYP-D3(BJ)": 14.14, "CCSD(T)": 14.1}, "agreement": "They agree on its sign, and span 0.19 eV (1% of ωB97M-V's).", "of_which_eV": {"zero-point": -0.13, "spin–orbit": -0.02}}]}, {"parts": [{"species": "ReO3", "name": "rhenium trioxide", "spins": {"ReO3": "doublet", "ReO3⁺": "singlet", "ReO3⁻": "singlet"}, "in_ωB97M-V_eV": {"adiabatic ionisation energy": 10.75, "adiabatic electron affinity": 3.61}}, {"species": "CH3", "name": "methyl radical", "spins": {"CH3": "doublet", "CH3⁺": "singlet", "CH3⁻": "singlet"}, "in_ωB97M-V_eV": {"adiabatic ionisation energy": 9.74, "adiabatic electron affinity": 0.05}}], "thresholds": [{"bond dissociation energy at 0 K": "ReO3Me → ReO3 + CH3", "eV": {"ωB97M-V": 3.45, "PBE0-D3(BJ)": 3.48, "r²SCAN-D4": 3.4, "B2GP-PLYP-D3(BJ)": 3.54, "CCSD(T)": 3.43}, "agreement": "They agree on its sign, and span 0.14 eV (4% of ωB97M-V's).", "of_which_eV": {"zero-point": -0.21, "spin–orbit": 0.02}}, {"dissociative ionisation": "e⁻ + ReO3Me → ReO3⁺ + CH3 + 2 e⁻", "eV": {"ωB97M-V": 14.2, "PBE0-D3(BJ)": 14.08, "r²SCAN-D4": 13.86, "B2GP-PLYP-D3(BJ)": 13.75, "CCSD(T)": 13.83}, "agreement": "They agree on its sign, and span 0.45 eV (3% of ωB97M-V's).", "of_which_eV": {"zero-point": -0.18, "spin–orbit": 0.0}, "dissociation_energy_of_ReO3Me⁺_into_these_in_ωB97M-V_eV": 3.97}, {"dissociative ionisation": "e⁻ + ReO3Me → ReO3 + CH3⁺ + 2 e⁻", "eV": {"ωB97M-V": 13.18, "PBE0-D3(BJ)": 13.47, "r²SCAN-D4": 13.55, "B2GP-PLYP-D3(BJ)": 13.32, "CCSD(T)": 13.23}, "agreement": "They agree on its sign, and span 0.37 eV (3% of ωB97M-V's).", "of_which_eV": {"zero-point": -0.17, "spin–orbit": 0.02}, "dissociation_energy_of_ReO3Me⁺_into_these_in_ωB97M-V_eV": 2.96}, {"dissociative attachment": "e⁻ + ReO3Me → ReO3⁻ + CH3", "eV": {"ωB97M-V": -0.17, "PBE0-D3(BJ)": 0.09, "r²SCAN-D4": 0.16, "B2GP-PLYP-D3(BJ)": 0.16, "CCSD(T)": -0.07}, "agreement": "They disagree on its sign, and span 0.33 eV (194% of ωB97M-V's).", "of_which_eV": {"zero-point": -0.22, "spin–orbit": 0.02}, "dissociation_energy_of_ReO3Me⁻_into_these_in_ωB97M-V_eV": 1.3}, {"dissociative attachment": "e⁻ + ReO3Me → ReO3 + CH3⁻", "eV": {"ωB97M-V": 3.39, "PBE0-D3(BJ)": 3.55, "r²SCAN-D4": 3.53, "B2GP-PLYP-D3(BJ)": 3.59, "CCSD(T)": 3.37}, "agreement": "They agree on its sign, and span 0.22 eV (6% of ωB97M-V's).", "of_which_eV": {"zero-point": -0.24, "spin–orbit": 0.02}, "dissociation_energy_of_ReO3Me⁻_into_these_in_ωB97M-V_eV": 4.86}, {"ion pair": "e⁻ + ReO3Me → ReO3⁻ + CH3⁺ + e⁻", "eV": {"ωB97M-V": 9.57, "PBE0-D3(BJ)": 10.08, "r²SCAN-D4": 10.31, "B2GP-PLYP-D3(BJ)": 9.93, "CCSD(T)": 9.74}, "agreement": "They agree on its sign, and span 0.74 eV (8% of ωB97M-V's).", "of_which_eV": {"zero-point": -0.18, "spin–orbit": 0.02}}]}], "notes": ["In ωB97M-V the lowest dissociative ionisation here is e⁻ + ReO3Me → ReO3 + CH3⁺ + 2 e⁻, at 13.18 eV. It's the lowest in the other methods too.", "In ωB97M-V the lowest dissociative attachment here is e⁻ + ReO3Me → ReO3⁻ + CH3, at -0.17 eV. It's the lowest in the other methods too."]}, "structures": [{"species": "ReO3Me", "spin": "singlet", "in_ωB97X-D3(BJ)": {"parts": [{"part": "Re", "count": 1, "Hirshfeld_charge_e": 0.86}, {"part": "O", "count": 3, "distances_Å": {"Re–O": 1.692}, "Hirshfeld_charge_e": -0.29}, {"part": "Me", "count": 1, "distances_Å": {"Re–C": 2.077}, "Hirshfeld_charge_e": 0.01}], "angles_degrees": {"C–Re–O": [105, 106], "O–Re–O": [113]}, "zero_point_energy_eV": 1.268, "harmonic_wavenumbers_cm⁻¹": "170 216 217 269 340 343 594 764 765 1044 1045 1095 1275 1443 1443 3076 3176 3177", "atoms_Å": "Re 0.000 0.000 0.000; O 1.056 -1.201 -0.552; O -1.065 0.548 -1.195; O -0.779 -0.413 1.444; C 1.201 1.629 0.465; H 1.914 1.336 1.238; H 1.734 1.947 -0.432; H 0.571 2.441 0.831"}}, {"species": "ReO3Me⁺", "spin": "doublet", "⟨S²⟩_in_ωB97M-V": 0.75, "starts_relaxed": {"by the learned potential": 20, "by DFT": 10}, "in_ωB97X-D3(BJ)": {"parts": [{"part": "Re", "count": 1, "Hirshfeld_charge_e": 1.12, "Hirshfeld_spin": 0.91}, {"part": "O", "count": 1, "distances_Å": {"Re–O": 1.773}, "Hirshfeld_charge_e": -0.15, "Hirshfeld_spin": 0.02}, {"part": "O", "count": 2, "distances_Å": {"Re–O": 1.663}, "Hirshfeld_charge_e": -0.15, "Hirshfeld_spin": 0.04}, {"part": "Me", "count": 1, "distances_Å": {"Re–C": 3.172}, "Hirshfeld_charge_e": 0.34, "Hirshfeld_spin": 0.0}], "angles_degrees": {"C–Re–O": [10, 113, 114], "O–Re–O": [111, 117]}, "zero_point_energy_eV": 1.32, "harmonic_wavenumbers_cm⁻¹": "29 71 105 237 282 353 583 1087 1104 1152 1162 1167 1473 1477 1483 3098 3210 3218", "atoms_Å": "Re 0.000 0.000 0.000; O 1.538 0.882 -0.028; O -0.933 0.041 -1.376; O -0.945 0.155 1.359; C 2.445 2.019 -0.097; H 2.272 2.632 0.786; H 3.448 1.596 -0.098; H 2.237 2.551 -1.023"}}, {"species": "ReO3Me⁻", "spin": "doublet", "⟨S²⟩_in_ωB97M-V": 0.76, "starts_relaxed": {"by the learned potential": 20, "by DFT": 8}, "in_ωB97X-D3(BJ)": {"parts": [{"part": "Re", "count": 1, "Hirshfeld_charge_e": 0.55, "Hirshfeld_spin": 0.59}, {"part": "O", "count": 2, "distances_Å": {"Re–O": 1.732}, "Hirshfeld_charge_e": -0.45, "Hirshfeld_spin": 0.03}, {"part": "O", "count": 1, "distances_Å": {"Re–O": 1.775}, "Hirshfeld_charge_e": -0.48, "Hirshfeld_spin": 0.31}, {"part": "Me", "count": 1, "distances_Å": {"Re–C": 2.107}, "Hirshfeld_charge_e": -0.18, "Hirshfeld_spin": 0.04}], "angles_degrees": {"C–Re–O": [93, 107], "O–Re–O": [111, 123]}, "zero_point_energy_eV": 1.208, "harmonic_wavenumbers_cm⁻¹": "86 124 176 238 242 302 568 699 782 888 918 998 1242 1457 1464 3045 3124 3135", "atoms_Å": "Re 0.000 0.000 0.000; O 1.209 -1.160 -0.439; O -1.083 0.708 -1.151; O -0.851 -0.485 1.480; C 0.996 1.591 0.957; H 1.601 1.175 1.768; H 1.637 2.173 0.289; H 0.246 2.248 1.406"}}], "notes_on_the_results": {"doubts": ["ωB97M-V is 0.43 eV from CCSD(T) for the anion's vertical detachment energy (and over 0.35 eV for 1 threshold), so the main value is unsure.", "CCSD(T) is unsure, since its triples move it by 0.62 eV for e⁻ + ReO3Me → ReO2Me⁻ + O.", "In the reference determinant of B2GP-PLYP-D3(BJ), ReO3Me⁺ at the neutral's structure is a mixture of spins (⟨S²⟩ is 0.96, against 0.75 for a pure doublet), which makes B2GP-PLYP-D3(BJ) less sure."]}, "run_times": ["ωB97X-D3(BJ) relaxations of a neutral species, with its vibrations, and its single points in four functionals and with spin–orbit coupling, and its ions at that structure, its Hartree–Fock orbitals and its dipole in small fields, in PySCF (8 atoms): 666 s on 8 vCPUs (AMD EPYC).", "CCSD(T) in a quadruple-zeta basis, in PySCF, 18 runs (4 to 8 atoms): 87 to 1,110 s each on 16 vCPUs (AMD EPYC, Intel Xeon).", "search over the ions' shapes, conformers and spins, with the learned potential OrbMol-v2, 4 runs (4 to 8 atoms): 24 to 38 s each on 4 vCPUs (AMD EPYC).", "ωB97X-D3(BJ) relaxations of a cation, with its vibrations, and its single points in four functionals and with spin–orbit coupling, in PySCF (8 atoms): 966 s on 8 vCPUs (AMD EPYC).", "ωB97X-D3(BJ) relaxations of an anion, with its vibrations, and its single points in four functionals and with spin–orbit coupling, in PySCF (8 atoms): 681 s on 8 vCPUs (AMD EPYC).", "ωB97X-D3(BJ) relaxations of a neutral species, with its vibrations, and its single points in four functionals and with spin–orbit coupling, and its ions at that structure, its Hartree–Fock orbitals and its dipole in small fields, in PySCF, 4 runs (1 to 7 atoms): 35 to 765 s each on 4 vCPUs (AMD EPYC, Intel Xeon).", "ωB97X-D3(BJ) relaxations of a cation, with its vibrations, and its single points in four functionals and with spin–orbit coupling, in PySCF, 4 runs (1 to 7 atoms): 7 to 648 s each on 4 vCPUs (AMD EPYC).", "ωB97X-D3(BJ) relaxations of an anion, with its vibrations, and its single points in four functionals and with spin–orbit coupling, in PySCF, 4 runs (1 to 7 atoms): 10 to 731 s each on 4 vCPUs (AMD EPYC).", "CCSD(T) in a quadruple-zeta basis, in PySCF, 6 runs (1 to 4 atoms): 5 to 14 s each on 4 vCPUs (AMD EPYC)."]}